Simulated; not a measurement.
{"formula": "CsGaHP3O10", "space_group": "C2", "property": "Raman spectrum", "method": {"name": "harmonic modes at Γ, from force constants, Born charges and Raman tensors by perturbation theory in r²SCAN, with Placzek's formula for a powder's areas at 532 nm and 300 K, off resonance", "program": "The DFT code, with our own scripts for the modes, their symmetries and their areas", "known_error": "In our tests on 40 insulators, half of 110 measured Raman lines were met within 1.4%, and nine in ten within 7%; none of those crystals had an imaginary mode at Γ."}, "notes": ["Strongest means of largest area. Widths aren't calculated, and a narrow line may stand taller.", "A mode whose frequency is imaginary or zero has no Raman strength.", "Only a few kinds of bond are examined in naming a mode's motion, so it may also stretch others.", "A negative frequency is an imaginary one.", "Stability away from Γ wasn't calculated.", "The remaining notes are on the crystal's structure and ground state.", "The gap in r²SCAN is typically 20 to 30% too narrow, by our tests."], "caution": "Some of these results are doubtful; see the notes after them.", "structure": {"cell": {"a": 9.066, "b": 8.756, "c": 6.23, "beta": 111.88}, "sites": [["Cs", "2a", 0, 0, 0], ["Ga", "2b", 0, 0.6645, 0.5], ["H", "2b", 0, 0.2541, 0.5], ["P", "2a", 0, 0.5678, 0], ["P", "4c", 0.1819, 0.3831, 0.3946], ["O", "4c", 0.0517, 0.6603, 0.8383], ["O", "4c", 0.0596, 0.2568, 0.3579], ["O", "4c", 0.1431, 0.4581, 0.1384], ["O", "4c", 0.1494, 0.8297, 0.534], ["O", "4c", 0.1658, 0.5103, 0.5495]], "relaxed_in": "r²SCAN", "starting_structure": "a measured one from the Crystallography Open Database"}, "values": {"lines_allowed_by_symmetry": 45, "strongest_line_cm-1": null, "strongest_line_percent_of_area": null, "strongest_line_efficiency_1e-9_per_cm_per_sr": null, "total_efficiency_1e-9_per_cm_per_sr": null, "lines": [{"frequency_cm-1": -387, "symmetry": "B", "area_percent_of_strongest": null, "kinetic_energy_and_motion": "H 56%, P 29%; stretches O–H antisymmetrically"}, {"frequency_cm-1": 34, "symmetry": "B", "area_percent_of_strongest": null, "kinetic_energy_and_motion": "Cs 70%"}, {"frequency_cm-1": 66, "symmetry": "B", "area_percent_of_strongest": null, "kinetic_energy_and_motion": "Cs 66%, O 18%"}, {"frequency_cm-1": 82, "symmetry": "A", "area_percent_of_strongest": null, "kinetic_energy_and_motion": "Cs 71%"}, {"frequency_cm-1": 85, "symmetry": "B", "area_percent_of_strongest": null, "kinetic_energy_and_motion": "O 88%"}, {"frequency_cm-1": 117, "symmetry": "B", "area_percent_of_strongest": null, "kinetic_energy_and_motion": "O 80%"}, {"frequency_cm-1": 142, "symmetry": "A", "area_percent_of_strongest": null, "kinetic_energy_and_motion": "O 76%"}, {"frequency_cm-1": 177, "symmetry": "B", "area_percent_of_strongest": null, "kinetic_energy_and_motion": "O 81%"}, {"frequency_cm-1": 181, "symmetry": "A", "area_percent_of_strongest": null, "kinetic_energy_and_motion": "O 73%, P 24%"}, {"frequency_cm-1": 185, "symmetry": "B", "area_percent_of_strongest": null, "kinetic_energy_and_motion": "O 44%, Ga 38%, P 18%"}, {"frequency_cm-1": 208, "symmetry": "A", "area_percent_of_strongest": null, "kinetic_energy_and_motion": "O 88%"}, {"frequency_cm-1": 216, "symmetry": "B", "area_percent_of_strongest": null, "kinetic_energy_and_motion": "Ga 51%, O 42%"}, {"frequency_cm-1": 216, "symmetry": "A", "area_percent_of_strongest": null, "kinetic_energy_and_motion": "O 48%, Ga 33%, P 19%"}, {"frequency_cm-1": 295, "symmetry": "B", "area_percent_of_strongest": null, "kinetic_energy_and_motion": "O 80%"}, {"frequency_cm-1": 299, "symmetry": "A", "area_percent_of_strongest": null, "kinetic_energy_and_motion": "O 83%"}, {"frequency_cm-1": 301, "symmetry": "B", "area_percent_of_strongest": null, "kinetic_energy_and_motion": "O 88%"}, {"frequency_cm-1": 321, "symmetry": "A", "area_percent_of_strongest": null, "kinetic_energy_and_motion": "O 92%"}, {"frequency_cm-1": 356, "symmetry": "B", "area_percent_of_strongest": null, "kinetic_energy_and_motion": "O 81%"}, {"frequency_cm-1": 374, "symmetry": "A", "area_percent_of_strongest": null, "kinetic_energy_and_motion": "O 92%"}, {"frequency_cm-1": 382, "symmetry": "B", "area_percent_of_strongest": null, "kinetic_energy_and_motion": "O 80%"}, {"frequency_cm-1": 407, "symmetry": "A", "area_percent_of_strongest": null, "kinetic_energy_and_motion": "O 78%"}, {"frequency_cm-1": 446, "symmetry": "B", "area_percent_of_strongest": null, "kinetic_energy_and_motion": "O 70%, P 25%"}, {"frequency_cm-1": 468, "symmetry": "A", "area_percent_of_strongest": null, "kinetic_energy_and_motion": "O 74%, P 21%"}, {"frequency_cm-1": 489, "symmetry": "B", "area_percent_of_strongest": null, "kinetic_energy_and_motion": "O 74%, P 23%"}, {"frequency_cm-1": 511, "symmetry": "A", "area_percent_of_strongest": null, "kinetic_energy_and_motion": "O 84%, P 15%"}, {"frequency_cm-1": 526, "symmetry": "B", "area_percent_of_strongest": null, "kinetic_energy_and_motion": "O 54%, P 40%"}, {"frequency_cm-1": 538, "symmetry": "A", "area_percent_of_strongest": null, "kinetic_energy_and_motion": "O 71%, P 29%"}, {"frequency_cm-1": 597, "symmetry": "B", "area_percent_of_strongest": null, "kinetic_energy_and_motion": "O 84%"}, {"frequency_cm-1": 599, "symmetry": "A", "area_percent_of_strongest": null, "kinetic_energy_and_motion": "O 81%, P 17%"}, {"frequency_cm-1": 616, "symmetry": "B", "area_percent_of_strongest": null, "kinetic_energy_and_motion": "O 74%, P 25%"}, {"frequency_cm-1": 670, "symmetry": "A", "area_percent_of_strongest": null, "kinetic_energy_and_motion": "O 81%, P 19%; stretches O–H symmetrically"}, {"frequency_cm-1": 716, "symmetry": "A", "area_percent_of_strongest": null, "kinetic_energy_and_motion": "O 56%, P 43%"}, {"frequency_cm-1": 767, "symmetry": "B", "area_percent_of_strongest": null, "kinetic_energy_and_motion": "P 52%, O 47%; stretches P–O"}, {"frequency_cm-1": 925, "symmetry": "B", "area_percent_of_strongest": null, "kinetic_energy_and_motion": "O 78%, P 19%; stretches P–O"}, {"frequency_cm-1": 970, "symmetry": "A", "area_percent_of_strongest": null, "kinetic_energy_and_motion": "O 77%, P 22%; stretches P–O"}, {"frequency_cm-1": 1035, "symmetry": "A", "area_percent_of_strongest": null, "kinetic_energy_and_motion": "O 96%; stretches P–O"}, {"frequency_cm-1": 1042, "symmetry": "B", "area_percent_of_strongest": null, "kinetic_energy_and_motion": "O 82%, P 17%; stretches P–O"}, {"frequency_cm-1": 1122, "symmetry": "A", "area_percent_of_strongest": null, "kinetic_energy_and_motion": "O 73%, P 27%; stretches P–O"}, {"frequency_cm-1": 1145, "symmetry": "A", "area_percent_of_strongest": null, "kinetic_energy_and_motion": "O 59%, P 40%; stretches P–O"}, {"frequency_cm-1": 1169, "symmetry": "B", "area_percent_of_strongest": null, "kinetic_energy_and_motion": "O 57%, P 41%; stretches P–O"}, {"frequency_cm-1": 1204, "symmetry": "B", "area_percent_of_strongest": null, "kinetic_energy_and_motion": "O 55%, P 44%; stretches P–O"}, {"frequency_cm-1": 1230, "symmetry": "A", "area_percent_of_strongest": null, "kinetic_energy_and_motion": "O 65%, P 35%; stretches P–O"}, {"frequency_cm-1": 1246, "symmetry": "B", "area_percent_of_strongest": null, "kinetic_energy_and_motion": "H 80%; bends HO₂ groups"}, {"frequency_cm-1": 1294, "symmetry": "B", "area_percent_of_strongest": null, "kinetic_energy_and_motion": "H 42%, P 30%, O 28%; stretches P–O"}, {"frequency_cm-1": 1347, "symmetry": "A", "area_percent_of_strongest": null, "kinetic_energy_and_motion": "H 94%; bends HO₂ groups"}], "optical_modes_by_where_symmetry_allows_them": {"Raman and infrared": "21A + 24B"}, "mean_electronic_permittivity": 2.41}, "ground_state": {"method": "r²SCAN", "program": "dft", "energy_above_hull_meV_per_atom": 0, "magnetic_order": "none"}, "notes_on_the_results": {"notes": ["Its lines under 50 cm⁻¹ aren't counted among the strongest, in the shares or in the efficiencies. They lie close to the laser's own line, and their areas go nearly as the inverse square of an unsure frequency. As calculated, and in percent of the strongest line above 50 cm⁻¹, the area is 4 at 34 cm⁻¹.", "By the unsettled areas, the line of largest area above 50 cm⁻¹, at 599 cm⁻¹ and of symmetry A, has an efficiency of 16.5 × 10⁻⁹ per cm and steradian, and 15% of the area of all the transverse lines above 50 cm⁻¹. Together, they have 108 × 10⁻⁹ per cm and steradian.", "The line at 468 cm⁻¹ is 95% as strong as the strongest, so a small error could make them change places.", "No strongest line or area counts as a value, since the structure is unstable as calculated.", "In the vibration at 599 cm⁻¹, with the largest move of an atom taken as 0.1 Å, the first-order changes of length include 0.00 to +0.04 Å for P–O (1.50 to 1.64 Å long, and changing most at 1.64), +0.03 to +0.06 Å for Ga–O (1.94 to 1.98 Å long, and changing most at 1.94) and −0.10 to −0.01 Å for Cs–O (3.07 to 3.66 Å long, and changing most at 3.66).", "For the three strongest lines above 50 cm⁻¹ by the unsettled areas, the sites with at least 15% of the kinetic energy are: O3 (29%) and O5 (22%) in the A line at 599 cm⁻¹; P2 (21%), O1 (19%), O5 (19%) and O4 (17%) in the A line at 468 cm⁻¹; O1 (46%) and O2 (25%) in the A line at 1122 cm⁻¹. An element's sites are numbered in the structure's order.", "An imaginary frequency means that in r²SCAN the crystal would distort along that vibration. Moving the atoms along the vibration at 387i cm⁻¹ would lower the space group to P1.", "Polar modes are given at their transverse frequencies, with only the Raman area that is scattered within about 15 cm⁻¹ of those. Their longitudinal and oblique waves scatter at other frequencies, up to 1378 cm⁻¹, and are left out of the lines, the total and the shares."]}, "run_times": {"this_property": ["r²SCAN DFPT Γ-point phonons, permittivity and Born charges with their ground state (16 atoms, 45 k-points, further k-points of its own for the field's response): 38 s on 16 vCPUs (AMD EPYC).", "r²SCAN DFPT Raman tensors and χ⁽²⁾ with their ground state (16 atoms, 3×3×3 k-mesh, further k-points of its own for the field's response): 42 s on 16 vCPUs (AMD EPYC).", "Together these used 21 vCPU-minutes."]}}